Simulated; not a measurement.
{"formula": "Ga3Cl7", "space_group": "Pna2_1", "property": "band gap", "method": {"name": "HSE06, without phonons or spin–orbit coupling, but for the values that name the coupling", "program": "dft"}, "caution": "The crystal's structure or ground state is in some doubt; see the notes after the results.", "structure": {"cell": {"a": 11.651, "b": 8.671, "c": 10.446}, "sites": [["Ga", "4a", 0.0956, 0.1376, 0], ["Ga", "4a", 0.1151, 0.6217, 0.1088], ["Ga", "4a", 0.1757, 0.0741, 0.345], ["Cl", "4a", 0.0011, 0.8067, 0.1621], ["Cl", "4a", 0.0177, 0.1797, 0.28], ["Cl", "4a", 0.0324, 0.4555, -0.0175], ["Cl", "4a", 0.1542, 0.8713, 0.465], ["Cl", "4a", 0.2161, 0.5235, 0.2586], ["Cl", "4a", 0.2064, 0.545, 0.6886], ["Cl", "4a", 0.2427, 0.7522, -0.022]], "relaxed_in": "r²SCAN+rVV10", "starting_structure": "a measured one from the Crystallography Open Database"}, "values": {"band_gap_eV": 5.06, "gap_type": "direct", "valence_top_at": "Γ", "conduction_bottom_at": "Γ", "least_direct_gap_eV": 5.06, "band_gap_with_spin_orbit_eV": 5.05}, "ground_state": {"method": "r²SCAN+rVV10", "program": "dft", "energy_above_hull_meV_per_atom": 14, "band_gap_eV": 4.35, "magnetic_order": "none"}, "notes_on_the_results": {"notes": ["The gap with spin–orbit coupling is HSE06's, less the 0.01 eV that the coupling takes from the gap in r²SCAN on this structure.", "The remaining notes are on the crystal's structure and ground state.", "The crystal's relaxation moved far from the starting structure.", "Its volume ends 5% smaller than in the measured structure from which it began, which is beyond the usual error."], "on_the_method": {"known_error": "In our tests on ten ionic halides to which it gave 4 to 6 eV, HSE06 was 1.1 to 2.6 eV narrower than the measured band gap."}}, "run_times": {"this_property": ["HSE06 single point with band energies (40 atoms, 4 k-points, bands at 5 k-points): 40 s on 32 vCPUs (AMD EPYC).", "r²SCAN single point (40 atoms, 12 k-points): 35 s on 4 vCPUs (AMD EPYC).", "r²SCAN single point (40 atoms, 54 k-points): 17 s on 16 vCPUs (AMD EPYC).", "r²SCAN single point with band energies, 2 runs (40 atoms, 12 k-points): 13 s (bands at 4 k-points) and 47 s (bands at 46 k-points) on 16 vCPUs (AMD EPYC).", "r²SCAN+SOC single point with band energies (40 atoms, 12 k-points, with a search for the band edges over many further k-points): 8.4 min on 16 vCPUs (AMD EPYC).", "Together these used 3.0 vCPU-hours.", "Of these, the runs added for a study of the band edges with spin–orbit coupling (methods run: r²SCAN, r²SCAN+SOC) used 2.6 vCPU-hours.", "A calculation may also rest on runs that weren't added for it."]}}